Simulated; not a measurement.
{"formula": "Ba6BiSb2At3", "space_group": "C2/m", "property": "electric field gradients and quadrupole couplings", "method": {"name": "r²SCAN+rVV10", "program": "dft", "known_error": "In our tests on 74 crystals, 83 quadrupole couplings of various elements lay typically 10% from the measured ones, and within 25% four times in five, though small ones can be far off."}, "notes": ["The gradients are for atoms at rest. Vzz is the tensor's principal value of largest size. A coupling is the size of eQVzz/h, for the isotope's tabulated quadrupole moment Q (Stone, IAEA, INDC(NDS)-0833, 2021, and for Bi arXiv:2503.19488). A site's number counts its element's sites in the structure's order. The gradients are calculated with harder PAW data than usual, which can change the gradients at elements other than Bi by about a tenth.", "Spin–orbit coupling is left out, which can move the gradients at and beside Bi, Sb and At. In our tests it moved some heavy elements' by next to nothing, and Bi's in Bi₂Se₃ by over half.", "The remaining notes are on the crystal's structure and ground state.", "Nearly all the compounds of At from which the hull is built are copies of like elements' compounds, so a missing competing phase is likelier than usual.", "Spin–orbit coupling, left out unless a result names it, is strong in At. In our r²SCAN tests it raised four astatides' formation energies by 0.2 eV per At atom, lowered KAtF₄'s by as much, and narrowed the astatides' gaps by up to 0.9 eV.", "The ground state's two gaps alone don't show whether spin–orbit coupling has inverted the bands.", "Without spin–orbit coupling, the gap in r²SCAN+rVV10 of a compound of Pb, Bi or Po can be far wider than the real one, as it is in PbTe and Bi₂Te₃.", "With spin–orbit coupling a gap in r²SCAN+rVV10 is usually too narrow, unless the bands are inverted, so it needn't be nearer the real one than the gap without."], "values": {"sites": {"Ba1": {"Vzz_1e21_V_per_m2": 3.81, "asymmetry": 0.12, "isotope": "137Ba", "quadrupole_coupling_size_MHz": 21.8, "highest_NQR_line_MHz": 10.9}, "Ba2": {"Vzz_1e21_V_per_m2": 3.93, "asymmetry": 0.03, "isotope": "137Ba", "quadrupole_coupling_size_MHz": 22.4, "highest_NQR_line_MHz": 11.2}, "Ba3": {"Vzz_1e21_V_per_m2": 3.7, "asymmetry": 0.16, "isotope": "137Ba", "quadrupole_coupling_size_MHz": 21.1, "highest_NQR_line_MHz": 10.6}, "Bi": {"Vzz_1e21_V_per_m2": 11.2, "asymmetry": 0.09, "Vzz_axis": "at 59° to its shortest bond (to Ba)", "isotope": "209Bi", "quadrupole_coupling_size_MHz": 114, "highest_NQR_line_MHz": 19.0}, "Sb": {"Vzz_1e21_V_per_m2": 4.77, "asymmetry": 0.06, "isotope": "121Sb", "quadrupole_coupling_size_MHz": 62.6, "highest_NQR_line_MHz": 18.8}, "At1": {"Vzz_1e21_V_per_m2": -7.1, "asymmetry": 0.14}, "At2": {"Vzz_1e21_V_per_m2": -7.43, "asymmetry": 0.07}}}, "structure": {"cell": {"a": 22.251, "b": 5.093, "c": 10.214, "beta": 103.51}, "sites": [["Ba", "4i", 0.1598, 0, 0.1053], ["Ba", "4i", 0.1749, 0, 0.5631], ["Ba", "4i", 0.4914, 0, 0.7672], ["Bi", "2a", 0, 0, 0], ["Sb", "4i", 0.3331, 0, 0.6659], ["At", "2c", 0, 0, 0.5], ["At", "4i", 0.3336, 0, 0.1667]], "relaxed_in": "r²SCAN+rVV10", "starting_structure": "a guess, made by putting other elements into another crystal's structure, with its cell estimated from like compounds, by learned potentials and a fit to DFT's volumes"}, "ground_state": {"method": "r²SCAN+rVV10", "program": "dft", "energy_above_hull_meV_per_atom": 0, "magnetic_order": "none"}, "notes_on_the_results": {"notes": ["By Löwdin's projections, Bi's p orbital along the axis of Vzz holds 1.36 electrons, and the two across it 1.33 each on average. These counts move charge from anions to cations, so they compare only between sites with like neighbours, and to about 0.03 electron. In our tests an imbalance of under 0.2 electron followed the gradient poorly."]}, "run_times": {"this_property": ["r²SCAN+rVV10 single point with electric field gradients (12 atoms, 80 k-points, 800 eV cutoff): 29 s on 16 vCPUs (AMD EPYC).", "r²SCAN+rVV10 single point (12 atoms, 80 k-points): 20 s on 16 vCPUs (AMD EPYC).", "Together these used 13 vCPU-minutes."]}}